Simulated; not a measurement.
{"formula": "La2Rh4Ga3Sn", "space_group": "P-4m2", "property": "relaxed structure and formation energy", "method": {"name": "r²SCAN", "program": "dft", "known_error": "On alloys and other crystals with few anions or none in our tests, it missed measured formation enthalpies by 0.05 eV per atom and volumes by 1.5% on average. Its competing phases and elements may have used any of our builds. Put on one zero, their energies agreed within 0.13 meV per atom in nine of ten, but about one magnetic run in fifty ended in another state."}, "notes": ["A learned potential took the relaxation's first steps, and DFT finished it. No distortion of lower symmetry was looked for, except any that an order of spins or orbitals brings, so the crystal may be unstable against one.", "The values with spin–orbit coupling rest on a further run, with no atom moved. All the others leave it out.", "The hull is built from a list of measured and predicted phases of these elements, in the same method. Most of those were relaxed by a learned potential and then loosely by DFT, which in a few left the potential's cell as it was.", "In our tests the cohesive energies of 22 transition metals missed by 0.4 eV per atom on average, and a compound carries its elements' errors in proportion.", "The states at the Fermi level are averaged over about 0.1 eV.", "A label such as Rh1 counts that element's sites, in the structure's order.", "The formation energy is relative to double hcp La, fcc Rh, α-Ga and grey Sn.", "Our list of phases has no other structure of this formula, so none was compared.", "r²SCAN puts grey tin, the reference for Sn, about 0.1 eV per atom too far below white tin, the metal (against the real difference in Mehl et al., arXiv:2010.07168). So a metal's formation energy can be about 0.1 eV too high for each Sn atom, as our fit to measured intermetallics also finds, with a wide scatter. That changes its energy above the hull only where elemental Sn is a competing phase."], "structure": {"cell": {"a": 4.391, "c": 10.142}, "sites": [["La", "2g", 0, 0.5, 0.2346], ["Rh", "1a", 0, 0, 0], ["Rh", "1b", 0.5, 0.5, 0], ["Rh", "2g", 0, 0.5, 0.6375], ["Ga", "1c", 0.5, 0.5, 0.5], ["Ga", "2g", 0, 0.5, 0.882], ["Sn", "1d", 0, 0, 0.5]], "relaxed_in": "r²SCAN", "before_relaxation": {"source": "a calculated one from the Alexandria database", "space_group": "P-4m2", "cell": {"a": 4.41, "c": 10.255}, "sites": [["La", "2g", 0, 0.5, 0.2325], ["Rh", "1a", 0, 0, 0], ["Rh", "1b", 0.5, 0.5, 0], ["Rh", "2g", 0, 0.5, 0.6381], ["Ga", "1c", 0.5, 0.5, 0.5], ["Ga", "2g", 0, 0.5, 0.8812], ["Sn", "1d", 0, 0, 0.5]]}}, "values": {"formation_energy_eV_per_atom": -0.859, "energy_above_hull_meV_per_atom": 22, "cohesive_energy_eV_per_atom": 5.0, "band_gap_eV": 0.0, "states_at_fermi_level_per_eV_per_atom": 0.52, "unenhanced_sommerfeld_coefficient_mJ_per_K2_per_mol_of_atoms": 1.22, "density_g_per_cm3": 8.64, "volume_Å3_per_atom": 19.55, "magnetic_order": "none", "formation_energy_with_spin_orbit_eV_per_atom": -0.858, "band_gap_with_spin_orbit_eV": 0.0, "states_at_fermi_level_with_spin_orbit_per_eV_per_atom": 0.52, "dimensions_of_bonding": 3, "is_polar": false, "nearest_neighbours_Å": {"Rh–Ga": 2.48, "Rh–Sn": 2.6, "La–Rh": 3.24}, "neighbours": {"La": "8 Rh (4 at 3.24 and 4 at 3.36 Å), 7 Ga (4 at 3.32, 2 at 3.47 and 1 at 3.58 Å) and 2 Sn at 3.47 Å", "Rh1 and Rh2": "4 Ga at 2.50 Å, 4 Rh at 3.10 Å and 4 La at 3.24 Å", "Rh3": "3 Ga (1 at 2.48 and 2 at 2.60 Å), 2 Sn at 2.60 Å and 4 La at 3.36 Å", "Ga1": "4 Rh at 2.60 Å, 4 Sn at 3.10 Å and 4 La at 3.47 Å [distorted cuboctahedron]", "Ga2": "5 Rh (1 at 2.48 and 4 at 2.50 Å) and 4 La at 3.32 Å", "Sn": "4 Rh at 2.60 Å, 4 Ga at 3.10 Å and 4 La at 3.47 Å [distorted cuboctahedron]"}, "shortest_distances_of_other_pairs_Å": {"Ga–Ga": 3.92}, "lowest_mixture_of_other_formulas": [{"formula": "LaRh2Ga2", "space_group": "I4/mmm", "share_of_atoms": 0.5, "formation_energy_eV_per_atom": -0.9, "structure_is_from": "OQMD"}, {"formula": "LaRh3Ga2", "space_group": "P6/mmm", "share_of_atoms": 0.3, "formation_energy_eV_per_atom": -0.872, "structure_is_from": "the Materials Project"}, {"formula": "LaRhSn2", "space_group": "Cmcm", "share_of_atoms": 0.2, "formation_energy_eV_per_atom": -0.844, "structure_is_from": "the Materials Project"}], "energy_above_that_mixture_meV_per_atom": 22}, "notes_on_the_results": {"notes": ["No lower state came from starting with parallel or opposed spins."]}, "run_times": {"relaxation_and_ground_state": ["The learned potential PET-MAD, first guess at the structure, which DFT may not use (10 atoms): 11 s on 4 vCPUs (AMD EPYC).", "r²SCAN single point, 8 runs (10 atoms): from 11 s (192 k-points, light settings) to 32 s (192 k-points, spin-polarised, light settings) on 4 vCPUs (AMD EPYC), summing to 2.5 min.", "r²SCAN single point, 4 runs (20 atoms, spin-polarised, light settings): from 18 s (98 k-points) to 32 s (96 k-points) on 16 vCPUs (AMD EPYC), summing to 96 s.", "r²SCAN relaxation (10 atoms, 196 k-points, 4 steps): 18 s on 4 vCPUs (AMD EPYC).", "r²SCAN single point with band energies (10 atoms, 256 k-points, bands at 115 k-points): 9 s on 16 vCPUs (AMD EPYC).", "r²SCAN single point with density of states (10 atoms, 147 k-points, 1,176-point k-mesh for the density of states): 12 s on 16 vCPUs (AMD EPYC).", "r²SCAN+SOC single point with density of states (10 atoms, 147 k-points, 1,176-point k-mesh for the density of states): 39 s on 16 vCPUs (AMD EPYC).", "Together these used 54 vCPU-minutes."]}}